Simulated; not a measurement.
{"formula": "TiFe6Al5", "space_group": "C2/m", "property": "plasma frequency and Fermi velocity", "method": {"name": "r²SCAN", "program": "The DFT code and BoltzTraP2 26.3.1", "known_error": "In our tests on 28 metals, its plasma frequencies missed the measured ones by 13% in the median and were mostly too high, most of all in the magnets Fe and FeSn, at 1.7 and 2.6 times the measured."}, "notes": ["BoltzTraP2 interpolated the bands from 1513 irreducible k-points. The sums over the Fermi surface are at 300 K, without spin–orbit coupling. The plasma frequency is Drude's, unscreened. All electrons are taken to have one mean free path λ, which isn't calculated. Correlations that make electrons heavier are left out.", "These are the figures of the magnetic order that is given, and can change much with that order.", "The remaining notes are on the crystal's structure and ground state.", "r²SCAN puts the magnetic metals Cr, Fe and Co too low in energy beside many of their compounds, so one that has been made can seem unstable, most of all where that element is among its competing phases.", "r²SCAN can give a metal moments that are too large, or that the real one lacks, and can choose the wrong order."], "caution": "The crystal's structure or ground state is in some doubt; see the notes after the results.", "structure": {"cell": {"a": 12.657, "b": 5.89, "c": 4.091, "beta": 104.71}, "sites": [["Ti", "2a", 0, 0, 0], ["Fe", "4h", 0, 0.2506, 0.5], ["Fe", "8j", 0.1763, 0.2509, 0.1409], ["Al", "2b", 0, 0.5, 0], ["Al", "4i", 0.1587, 0, 0.6281], ["Al", "4i", 0.3421, 0, 0.37]], "relaxed_in": "r²SCAN", "starting_structure": "a calculated one from the Alexandria database"}, "values": {"plasma_frequency_eV": 1.85, "rms_fermi_velocity_1e5_m_per_s": 1.68, "resistivity_times_mean_free_path_1e-16_ohm_m2": 27.6, "lowest_plasma_frequency_eV": 1.61, "highest_plasma_frequency_eV": 1.97, "resistivity_times_mean_free_path_along_best_axis_1e-16_ohm_m2": 22.4, "resistivity_times_mean_free_path_along_worst_axis_1e-16_ohm_m2": 41.8}, "ground_state": {"method": "r²SCAN", "program": "dft", "energy_above_hull_meV_per_atom": 71, "magnetic_order": "antiferromagnetic"}, "notes_on_the_results": {"notes": ["The plasma frequency is 1.97 eV along b, 1.94 at 14° from a and 1.61 at 14° from the normal to the ab plane, with a root mean square of 1.85. On their own k-mesh, these sums have 0.57 states per eV and atom at the Fermi level.", "The resistivity times λ is 22.4 × 10⁻¹⁶ Ω m² along b, 24.9 at 17° from a and 41.8 at 17° from the normal to the ab plane, with a harmonic mean of 27.6.", "The remaining notes are on the crystal's structure and ground state.", "The crystal's relaxation began in space group Immm with 12 atoms in the primitive cell, and didn't keep that symmetry.", "Against the structure on which the magnetic orders were first compared, the lowest one's relaxation strains the crystal by up to 3.7% and shifts atoms by up to 0.14 Å."]}, "run_times": {"this_property": ["r²SCAN single point with band energies, 12 runs (24 atoms, 384 k-points, spin-polarised): from 98 s (bands at 85 k-points) to 3.2 min (bands at 320 k-points) on 16 vCPUs (AMD EPYC), summing to 26 min.", "BoltzTraP2, band interpolation and Boltzmann transport, 4 runs (24 atoms, 20 bands): from 4 s (85 irreducible k-points) to 16 s (1,513 irreducible k-points) on 4 vCPUs (AMD EPYC), summing to 31 s.", "Together these used 7.1 vCPU-hours."]}}